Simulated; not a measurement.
{"title": "A matched pair for the selective deposition of Ru: Ru(tmm)(CO)₃, with SiMe₃(NMe₂) as the inhibitor, on hydroxylated Si and on SiO₂", "precursor": "Ru(tmm)(CO)₃ [tricarbonyl(trimethylenemethane)ruthenium]", "inhibitor": "SiMe₃(NMe₂) [(dimethylamino)trimethylsilane]", "co-reactant": "H₂ [hydrogen]", "series": ["Selective deposition: Ru(tmm)(CO)₃ [tricarbonyl(trimethylenemethane)ruthenium], after SiMe₃(NMe₂) [(dimethylamino)trimethylsilane], on two surfaces. The first is each member in turn, and the second is amorphous SiO₂ with 4.1 OH per nm²"], "method": "Plane-wave PAW DFT, on periodic slabs. Learned potentials quenched any glass and proposed the poses and paths, and r²SCAN+rVV10 refined the lowest, so it gives the structures, bond lengths and charges. The other functionals' energies are single points on those structures, with hybrids only where the slab has a gap. A lower pose or path may exist, and only a few sorts of first reaction were searched. On a layer those were up to three sorts at what is left of the surface, and one attack on the inhibitor.", "known_errors": "Such calculations failed our test of whether they predict a measured selectivity. A kinetic rule, which we fixed beforehand, turned their energies into a call of growth on one surface, on the other, or with no selectivity. It was right for 22 of 50 published cases (44%), where always saying “no selectivity” is right for 25. Of the 25 selective cases it got 6 and had 3 backwards, and it called 9 of the other 25 selective. Where all the functionals agreed it was right for 19 of 38. On 24 further cases it got 11, as does that same guess. This tests the slabs, the energies and that rule together, and says nothing of any one energy's accuracy. The simpler comparisons of rates that are given here weren't tested themselves, and neither they nor the methods' agreement should be read as a forecast of whether or where a film grows. Each surface is one small, ideal patch, which is taken to stay as it is. A rate is that of the most reactive site that was found, however scarce, so a face with few such sites can seem as reactive as one with many. Steps, grain boundaries, dirt, later reactions, the precursor's decomposition in the gas and the growth of nuclei are left out, so a ratio of first steps' rates isn't a film's selectivity. This method's transition states missed our check against measurements: r²SCAN+rVV10 put 18 of 19, mostly of small molecules on silicon and metals, lower against the gas than experiments do, and was off by 0.38 eV on average (76% of their mean size, or 3.7 decades in a rate at 250 °C), and rev-vdW-DF2 by 0.30 eV (59%). A second check judged r²SCAN+rVV10's mean errors by pass marks that we fixed beforehand. Its measurements are mostly of small molecules, and its desorptions mostly of weakly bound ones, near 200 K. The 55 free-energy barriers to desorption from metals were 22% off, mostly too high, which passes, but is no better than guessing one value for all (rev-vdW-DF2 was 30% off, mostly too low, and misses). Without Au and Ag r²SCAN+rVV10's error is 32%, which would miss. The 31 on bare oxides and graphite were 18% off, which passes (rev-vdW-DF2 was 29% off, and misses). The 20 prefactors of desorption were 1.5 decades off, mostly too high, which only just passes, but is no better than guessing one value for all. The 16 free-energy barriers to a first reaction on metals were 26% off, mostly too low, which misses (rev-vdW-DF2 was 26% off, mostly too low, and misses). The 14 free-energy barriers to a layer's decomposition on metals were 51% off, mostly too high, which misses, and is no better than guessing one value for all (rev-vdW-DF2 was 50% off, and misses). The worst was four times too high, in a perfect layer that left its fragments no free site, and 3 more layers gave no value. The 10 chances that a precursor reacts at a collision were 4.2 decades off, too high in 8, which misses, and is no better than guessing one value for all (rev-vdW-DF2 was 4.0 decades off, too high in 8, and misses). About half of those references are our estimates from the dose that saturates a face, whereas the calculation is for its best site. The 12 chances that H₂ or CH₄ reacts at a collision with a metal were 1.6 decades off, too high in 12, which passes (rev-vdW-DF2 was 1.0 decades off, too high in 10, and passes). The 43 full layers' densities were 27% off, which misses. On metals the outcome was right for 42 of 43 molecules that react on heating, and 18 of 27 that leave whole, which misses. Another 5 of its slowest cases hadn't ended. No rate was checked for a precursor of Mo, Ru or Hf, on a native oxide, or for any precursor on a layer. The SiO₂ slab isn't in its lowest form. The values here count from the slab as it was prepared, unless they say otherwise.", "definitions": "Energies are electronic ones, in eV, with no zero-point term. A binding energy, a top and a reaction energy count from the surface and the molecule apart, and are negative where they lie lower. A reaction's top is its highest saddle, or what stands in for one, and its products may lie higher still. Its barrier is that top above the whole molecule's bound state, as it's given. No barrier was searched between that state and the gas or a path's start, so the desorption barrier is taken as the binding's size. A reaction's values are those of the site where its path was followed, and its product may lie lower at another. A table of the fastest reaction's rates takes each method's own fastest at each temperature. But on a layer each reaction's way in from the gas was followed too, and gives the top where it's the harder step. A layer's loss counts from the intact layer, with any co-reactant apart. It's that of one of the better-held molecules, so a weaker one may go sooner, and the last ones later. A method that has no value for it is given r²SCAN+rVV10's in the fates. Those and the uptakes are a freshly dosed layer's, before any co-reactant. A star marks what is bound to the surface, and ·H a molecule or ligand that has taken up a hydrogen.", "rates": {"about": "Rates are by transition-state theory, from each named method's energies on r²SCAN+rVV10's structures, with a value for each temperature. The spread is the range of the methods' logarithms. rev-vdW-DF2 and optB88-vdW are close kin, so their agreement shows little. Gases are ideal, with their translation, rigid rotation, symmetry number and spin. Calculated vibrations are r²SCAN+rVV10's harmonic ones, of the whole molecule and of the surface's light atoms that it engages. A small imaginary one counts as real, and any under 50 cm⁻¹ is raised to that. Vibrations from the clean face are r²SCAN+rVV10's harmonic ones for the same sort of state without the inhibitor, so they leave out any entropy that crowding takes. Estimated vibrations come from a rule of ours, which turns a gas's rigid motions into soft vibrations and is fitted to calculated ones, so their prefactors are only typical ones. On 919 calculated states, most of them outside that fit, it misses the free energy's thermal part by 12% on average (about 13-fold in a rate at 280 °C), and by far more with bulky ligands, so it's shifted to match a like calculated state where there is one. For a bulky precursor that is bonded or reacting on an insulator's layer, that shift instead comes from fits of ours to how tightly its structure is held, made on about 4,000 calculated states. With each face left out in turn, they miss those states' thermal part by 5% on average (about threefold in a rate at 250 °C). They're less sure in the most crowded states, and at a top that is no saddle. Every site is taken to cover 0.2 nm², to match the calculated one, to ignore its neighbours and to trap each molecule that strikes it while it's empty. Desorption follows from that by detailed balance. “At once” marks a constant over kT/h, about 10¹³ s⁻¹, where this theory fails and no spread is given. A reaction's rate is how fast an unreacted site is converted for good, if that were its only reaction. A product can fall back until its by-product leaves, or until a further step uses it up, which is assumed to take a second. Only the time that a site spends unreacted is counted, so a rate can exceed that step's. A layer's group that leaves as a molecule counts as lost only once it's in the gas. The rate includes the wait for a molecule, so it can't exceed the collisions, and methods that all reach that limit may still differ on the barrier. Tunnelling, other conformers and a weakly bound molecule's free gliding are left out, so the spread isn't the whole error. These are single steps on an ideal face, and not rates of growth.", "celsius": [150, 250, 350], "pressures_Pa": {"precursor": 10, "inhibitor": 100, "co-reactant": 100}}, "surfaces": {"hydroxylated Si": {"is": "Si(100)-(2×1), with one OH and one H on each dimer, and every OH on the same side of the row", "slab's_band_edges_from_the_vacuum_eV": {"r²SCAN+rVV10": {"highest_filled": -4.92, "lowest_empty": -3.38}, "HSE06-D3(BJ)": {"highest_filled": -5.22, "lowest_empty": -3.23}}}, "SiO₂": {"is": "amorphous SiO₂ with 4.1 OH per nm²", "note": "This is one patch of 1.5 nm² of one glass, whose sites differ from each other and from other patches'. It has strained small rings, and hollows about 5 Å deep.", "its_form_here": "These are the values of another form of the surface, 0.02 eV below the prepared one in r²SCAN+rVV10, to which it relaxed once a molecule was taken off.", "slab's_band_edges_from_the_vacuum_eV": {"r²SCAN+rVV10": {"highest_filled": -7.92, "lowest_empty": -1.73}, "HSE06-D3(BJ)": {"highest_filled": -8.86, "lowest_empty": -1.55}}}}, "precursor_on_the_clean_surfaces": {"hydroxylated Si": {"cell": "1.18 nm², 84 atoms before the gas, 2×2 k-points and 540 eV", "whole_molecule": {"held_by": "1 hydrogen bond between its O and the face's H", "shortest_distances_Å": {"its O to the face's H": 2.2}, "binding_energy_eV": {"r²SCAN+rVV10": -0.56, "rev-vdW-DF2": -0.51, "optB88-vdW": -0.68, "HSE06-D3(BJ)": -0.62, "ωB97M-V": -0.61, "spread": "0.17 eV (30%)"}, "vibrations": "calculated", "desorption": {"log10_prefactor_per_second_at_250_C": 17.3, "log10_rate_constant_per_second": {"r²SCAN+rVV10": [12.0, 13.0, "at once"], "rev-vdW-DF2": [12.6, "at once", "at once"], "optB88-vdW": [10.6, 11.9, 12.7], "HSE06-D3(BJ)": [11.3, 12.4, "at once"], "ωB97M-V": [11.4, 12.6, "at once"], "spread": [2.0, null, null]}}}, "fastest_reaction_by_r²SCAN+rVV10_at_250_C": {"equation": "O–H* + Ru(tmm)(CO)₃ → O–Ru(CO)₃(tmm·H)*", "doubts": ["Some of these results are doubtful; see the notes after them."], "sort": "addition of the face's O–H to its tmm ligand and its Ru", "lengths_at_its_top_Å": {"O–H, parting": 0.99, "H–C, forming": 1.87, "Ru–O, forming": 2.68}, "vibrations": "calculated", "log10_prefactor_per_second_at_250_C": 12.2, "notes_on_the_results": {"doubts": ["Its reaction energy is that of a lower form of the product, to which no way was calculated."]}}, "other_reactions": [{"equation": "Si–H* + Ru(tmm)(CO)₃ → Si–Ru(CO)₃(tmm·H)*", "doubts": ["Its top is the highest structure on the lowest way through all that DFT's search calculated, and may be no true saddle."]}, {"equation": "Ru(tmm)(CO)₃ → Ru(tmm)(CO)₂* + CO", "r²SCAN+rVV10": {"reaction_energy_with_the_by_product_in_the_gas_eV": 0.99}}]}, "SiO₂": {"cell": "1.45 nm², 101 atoms before the gas, 1×1 k-points and 540 eV", "whole_molecule": {"held_by": "1 hydrogen bond between its O and the face's H", "shortest_distances_Å": {"its O to the face's H": 2.04}, "bader_charge_of_the_bound_molecule_e": 0.04, "binding_energy_eV": {"r²SCAN+rVV10": -0.86, "rev-vdW-DF2": -0.73, "optB88-vdW": -1.06, "HSE06-D3(BJ)": -0.93, "ωB97M-V": -0.89, "spread": "0.33 eV (38%)"}, "vibrations": "calculated", "desorption": {"log10_prefactor_per_second_at_250_C": 17.6, "log10_rate_constant_per_second": {"r²SCAN+rVV10": [8.8, 10.5, 11.6], "rev-vdW-DF2": [10.3, 11.7, 12.7], "optB88-vdW": [6.3, 8.5, 9.9], "HSE06-D3(BJ)": [7.9, 9.8, 11.0], "ωB97M-V": [8.4, 10.2, 11.4], "spread": [4.0, 2.8]}}}, "fastest_reaction_by_r²SCAN+rVV10_at_250_C": {"equation": "O–H* + Ru(tmm)(CO)₃ → O–Ru(CO)₃(tmm·H)*", "doubts": ["Some of these results are doubtful; see the notes after them."], "sort": "addition of the face's O–H to its tmm ligand and its Ru", "lengths_at_its_top_Å": {"O–H, parting": 1.51, "H–C, forming": 1.3, "Ru–O, forming": 3.41}, "bader_charge_of_the_gas's_atoms_at_its_end_e": 0.73, "vibrations": "calculated", "log10_prefactor_per_second_at_250_C": 12.0, "notes_on_the_results": {"doubts": ["By r²SCAN+rVV10 at 250 °C its product mostly falls back, so its rate rests on the assumed further step, and would be higher if that is quicker.", "Its reaction energy is that of a lower form of the product, to which no way was calculated."]}}, "other_reactions": [{"equation": "Ru(tmm)(CO)₃ → Ru(tmm)(CO)₂* + CO", "doubts": ["Some of these results are doubtful; see the notes after them."], "r²SCAN+rVV10": {"reaction_energy_with_the_by_product_in_the_gas_eV": 0.93}, "notes_on_the_results": {"doubts": ["Its saddle is very loose, or another motion's."]}}]}}, "inhibitor_on_the_clean_surfaces": {"hydroxylated Si": {"cell": "1.18 nm², 84 atoms before the gas, 2×2 k-points and 540 eV", "whole_molecule": {"held_by": "1 hydrogen bond between its N and the face's H", "shortest_distances_Å": {"its N to the face's H": 1.6}, "binding_energy_eV": {"r²SCAN+rVV10": -0.82, "rev-vdW-DF2": -0.81, "optB88-vdW": -0.96, "HSE06-D3(BJ)": -0.84, "ωB97M-V": -0.78, "spread": "0.18 eV (22%)"}, "vibrations": "calculated", "desorption": {"log10_prefactor_per_second_at_250_C": 17.9, "log10_rate_constant_per_second": {"r²SCAN+rVV10": [9.2, 10.9, 12.0], "rev-vdW-DF2": [9.3, 10.9, 12.0], "optB88-vdW": [7.5, 9.5, 10.8], "HSE06-D3(BJ)": [8.9, 10.6, 11.8], "ωB97M-V": [9.6, 12.3]}}}, "fastest_reaction_by_r²SCAN+rVV10_at_250_C": {"equation": "O–H* + SiMe₃(NMe₂) → O–SiMe₃* + HNMe₂", "sort": "exchange of its NMe₂ with the face's O–H", "lengths_at_its_top_Å": {"O–H, parting": 1.76, "H–N, forming": 1.03, "Si–O, forming": 2.25}, "reaction_energy_with_the_by_product_in_the_gas_eV": {"r²SCAN+rVV10": -0.95, "rev-vdW-DF2": -0.91, "optB88-vdW": -1.02, "HSE06-D3(BJ)": -1.03, "ωB97M-V": -0.99, "spread": "0.12 eV (13%)"}, "desorption_barrier_of_the_by_product_eV": {"r²SCAN+rVV10": 0.32, "rev-vdW-DF2": 0.31, "optB88-vdW": 0.42, "HSE06-D3(BJ)": 0.34, "ωB97M-V": 0.34, "spread": "0.11 eV (34%)"}, "vibrations": "calculated", "log10_prefactor_per_second_at_250_C": 11.4}, "other_reactions": [{"equation": "Si–H* + SiMe₃(NMe₂) → Si–SiMe₃* + HNMe₂", "r²SCAN+rVV10": {"reaction_energy_with_the_by_product_in_the_gas_eV": 0.09}}]}, "SiO₂": {"cell": "1.45 nm², 101 atoms before the gas, 1×1 k-points and 540 eV", "whole_molecule": {"held_by": "1 hydrogen bond between its N and the face's H", "shortest_distances_Å": {"its N to the face's H": 1.61}, "its_most_stretched_bond": "Si–N, by 3%", "bader_charge_of_the_bound_molecule_e": 0.12, "binding_energy_eV": {"r²SCAN+rVV10": -1.08, "rev-vdW-DF2": -1.06, "optB88-vdW": -1.3, "HSE06-D3(BJ)": -1.18, "ωB97M-V": -1.06, "spread": "0.24 eV (22%)"}, "vibrations": "calculated", "desorption": {"log10_prefactor_per_second_at_250_C": 18.4, "log10_rate_constant_per_second": {"r²SCAN+rVV10": [6.5, 8.8, 10.3], "rev-vdW-DF2": [6.8, 9.0, 10.5], "optB88-vdW": [4.0, 6.7, 8.6], "HSE06-D3(BJ)": [5.4, 7.9, 9.6], "ωB97M-V": [6.9, 9.1, 10.6], "spread": [2.9, 2.4, 2.0]}}}, "fastest_reaction_by_r²SCAN+rVV10_at_250_C": {"equation": "O–H* + SiMe₃(NMe₂) → O–SiMe₃* + HNMe₂", "doubts": ["Some of these results are doubtful; see the notes after them."], "sort": "exchange of its NMe₂ with the face's O–H", "lengths_at_its_top_Å": {"O–H, parting": 2.16, "H–N, forming": 1.02, "Si–O, forming": 1.93}, "reaction_energy_with_the_by_product_in_the_gas_eV": {"r²SCAN+rVV10": -0.99, "rev-vdW-DF2": -0.92, "optB88-vdW": -1.02, "HSE06-D3(BJ)": -1.01, "ωB97M-V": -1.0, "spread": "0.10 eV (10%)"}, "desorption_barrier_of_the_by_product_eV": {"r²SCAN+rVV10": 0.51, "rev-vdW-DF2": 0.47, "optB88-vdW": 0.66, "HSE06-D3(BJ)": 0.54, "ωB97M-V": 0.54, "spread": "0.19 eV (37%)"}, "vibrations": "calculated", "log10_prefactor_per_second_at_250_C": 12.1, "notes_on_the_results": {"doubts": ["An approximate top stands in for its transition state, so its rate is rough.", "Its top is a saddle that a separate search of ours found, and wasn't converged again here."]}}}}, "inhibitor_layers": {"hydroxylated Si": {"form": "a layer of SiC₃H₉ from SiMe₃(NMe₂), held by Si–O bonds, in place of some of the face's H (SiMe₃(NMe₂) + H* → SiC₃H₉* + C₂H₇N)", "molecules_in_the_cell": 4, "molecules_per_nm2": 3.4, "height_Å": 3.6, "bonds_to_the_face": {"Si–O": {"for_each_molecule": 1.0, "mean_Å": 1.66}}, "share_of_the_face_hidden_from_above": 0.88, "widest_opening_from_above_Å": 1.7, "widest_opening_with_one_missing_Å": 4.4, "energy_of_adding_the_first_eV": {"r²SCAN+rVV10": -0.95, "rev-vdW-DF2": -0.91, "optB88-vdW": -1.02, "HSE06-D3(BJ)": -1.03, "ωB97M-V": -0.99, "spread": "0.12 eV (13%)"}}, "SiO₂": {"form": "a layer of SiC₃H₉ from SiMe₃(NMe₂), held by Si–O bonds, in place of some of the face's H (SiMe₃(NMe₂) + H* → SiC₃H₉* + C₂H₇N)", "molecules_in_the_cell": 4, "molecules_per_nm2": 2.8, "height_Å": 3.1, "bonds_to_the_face": {"Si–O": {"for_each_molecule": 1.0, "mean_Å": 1.67}}, "share_of_the_face_hidden_from_above": 0.79, "widest_opening_with_one_missing_Å": 5.1, "face's_protons_left_in_the_cell": {"O–H": 2}, "energy_of_adding_the_first_eV": {"r²SCAN+rVV10": -1.06, "rev-vdW-DF2": -0.97, "optB88-vdW": -1.11, "HSE06-D3(BJ)": -1.12, "ωB97M-V": -1.06, "spread": "0.15 eV (14%)"}, "loss_by_heat": {"equation": "C₃H₉OSi* + H* → C₃H₁₀OSi", "doubts": ["Some of these results are doubtful; see the notes after them."], "reaction_energy_with_the_by_product_in_the_gas_eV": {"r²SCAN+rVV10": 2.16, "rev-vdW-DF2": 1.95, "optB88-vdW": 2.21, "HSE06-D3(BJ)": 2.31, "ωB97M-V": 2.17, "spread": "0.36 eV (17%)"}, "vibrations": "calculated and estimated", "log10_rate_per_molecule_per_second": {"r²SCAN+rVV10": [-5.6, -1.4, 1.1], "rev-vdW-DF2": [-3.7, -0.4, 1.9], "optB88-vdW": [-6.0, -1.5, 1.2], "HSE06-D3(BJ)": [-7.2, -2.5, 0.2], "ωB97M-V": [-5.7, -1.7, 0.8], "spread": [3.5, 2.1, 1.7]}, "notes_on_the_results": {"doubts": ["Its top has no imaginary vibration among the atoms that were moved, so it's very flat, or needs more of the face to move.", "A path with a saddle 0.28 eV lower was passed over, for its poorer product or its other stages.", "The step C₃H₉OSi* + H* → C₃H₁₀OSi uses up a cell's 2 remaining acidic H, so by itself it can take at most 2 of its 4 molecules, and only thins the layer.", "The layer is crowded, in that its weakest molecule gains 0.4 eV less than a lone one in r²SCAN+rVV10. Any one molecule's loss can relieve that, so a fast loss may only thin the layer."]}}, "loss_by_H₂": {"equation": "C₃H₉Si* + H₂ → C₃H₁₀Si + H*", "doubts": ["Some of these results are doubtful; see the notes after them."], "reaction_energy_with_the_by_product_in_the_gas_eV": {"rev-vdW-DF2": 1.13, "optB88-vdW": 1.4, "HSE06-D3(BJ)": 1.21, "ωB97M-V": 1.29}, "vibrations": "calculated", "log10_rate_per_molecule_per_second": {"rev-vdW-DF2": [-24.9, -19.4, -15.7], "optB88-vdW": [-25.6, -20.0, -16.1], "HSE06-D3(BJ)": [-25.7, -16.2], "ωB97M-V": [-27.4, -21.4, -17.4]}, "notes_on_the_results": {"doubts": ["The layer is crowded, in that its weakest molecule gains 0.4 eV less than a lone one in r²SCAN+rVV10. Any one molecule's loss can relieve that, so a fast loss may only thin the layer."]}}}}, "precursor_on_a_full_layer": {"hydroxylated Si": {"cell": "1.18 nm², with 132 atoms in the slab and its layer, 2×2 k-points and a cutoff of 540 eV", "not_searched": ["The layer leaves no site for addition of the face's O–H to its tmm ligand and its Ru.", "No attack on the inhibitor was searched, since none of the usual sorts suits it and this precursor."], "whole_molecule": {"held_by": "no bond or hydrogen bond, going by distances", "shortest_distances_Å": {"its O to an inhibitor's H": 2.54}, "height_of_its_Ru_above_the_undisturbed_layer's_highest_heavy_atom_Å": 3.0, "binding_energy_eV": {"r²SCAN+rVV10": -0.4, "rev-vdW-DF2": -0.34, "optB88-vdW": -0.55, "HSE06-D3(BJ)": -0.42, "spread": "0.21 eV (53%)"}, "vibrations": "estimated", "desorption": {"log10_rate_constant_per_second": {"r²SCAN+rVV10": ["at once", "at once", "at once"], "rev-vdW-DF2": ["at once", "at once", "at once"], "optB88-vdW": [12.4, "at once", "at once"], "HSE06-D3(BJ)": ["at once", "at once", "at once"]}}}}, "SiO₂": {"note": "These take the layer as given, though r²SCAN+rVV10 doesn't show it to stay at 350 °C.", "cell": "1.45 nm², with 149 atoms in the slab and its layer, 1×1 k-points and a cutoff of 540 eV", "not_searched": ["No attack on the inhibitor was searched, since none of the usual sorts suits it and this precursor."], "whole_molecule": {"held_by": "no bond or hydrogen bond, going by distances", "shortest_distances_Å": {"its O to the face's Si": 3.42}, "height_of_its_Ru_above_the_undisturbed_layer's_highest_heavy_atom_Å": 1.5, "bader_charge_of_the_bound_molecule_e": -0.02, "binding_energy_eV": {"r²SCAN+rVV10": -0.53, "rev-vdW-DF2": -0.45, "optB88-vdW": -0.72, "HSE06-D3(BJ)": -0.57, "ωB97M-V": -0.59, "spread": "0.27 eV (51%)"}, "vibrations": "estimated", "desorption": {"log10_rate_constant_per_second": {"r²SCAN+rVV10": [12.6, "at once", "at once"], "rev-vdW-DF2": ["at once", "at once", "at once"], "optB88-vdW": [10.3, 11.7, 12.6], "HSE06-D3(BJ)": [12.1, "at once", "at once"], "ωB97M-V": [11.8, 12.9, "at once"]}}}, "other_reactions": [{"equation": "O–H* + Ru(tmm)(CO)₃ → O–Ru(CO)₃(tmm·H)*", "doubts": ["Some of these results are doubtful; see the notes after them."], "r²SCAN+rVV10": {"reaction_energy_eV": 1.49}, "notes_on_the_results": {"doubts": ["At 250 °C its product mostly falls back.", "Its saddle wasn't followed down to the reactants and the products."]}}]}}, "precursor_on_a_layer_with_one_molecule_missing": {"hydroxylated Si": {"cell": "1.18 nm², with 120 atoms in the slab and its layer, 2×2 k-points and a cutoff of 540 eV", "not_searched": ["No attack on the inhibitor was searched, since none of the usual sorts suits it and this precursor."], "whole_molecule": {"held_by": "no bond or hydrogen bond, going by distances", "shortest_distances_Å": {"its H to the face's O": 2.41}, "height_of_its_Ru_above_the_undisturbed_layer's_highest_heavy_atom_Å": 1.2, "binding_energy_eV": {"r²SCAN+rVV10": -0.75, "rev-vdW-DF2": -0.7, "optB88-vdW": -0.97, "HSE06-D3(BJ)": -0.79, "spread": "0.27 eV (36%)"}, "vibrations": "estimated", "desorption": {"log10_prefactor_per_second_at_250_C": 17.6, "log10_rate_constant_per_second": {"r²SCAN+rVV10": [9.9, 11.4, 12.4], "rev-vdW-DF2": [10.6, 11.9, 12.8], "optB88-vdW": [7.3, 9.3, 10.6], "HSE06-D3(BJ)": [9.5, 11.1, 12.1], "spread": [3.3, 2.2]}}}, "other_reactions": [{"equation": "O–H* + Ru(tmm)(CO)₃ → O–Ru(CO)₃(tmm·H)*", "notes_on_the_results": {"doubts": ["At 250 °C its product mostly falls back."]}}, {"equation": "Si–H* + Ru(tmm)(CO)₃ → Si–Ru(CO)₃(tmm·H)*", "notes_on_the_results": {"doubts": ["At 250 °C its product mostly falls back."]}}]}, "SiO₂": {"note": "These take the layer as given, though r²SCAN+rVV10 doesn't show it to stay at 350 °C.", "cell": "1.45 nm², with 137 atoms in the slab and its layer, 1×1 k-points and a cutoff of 540 eV", "not_searched": ["No attack on the inhibitor was searched, since none of the usual sorts suits it and this precursor."], "whole_molecule": {"held_by": "no bond or hydrogen bond, going by distances", "shortest_distances_Å": {"its H to the face's Si": 3.04}, "height_of_its_Ru_above_the_undisturbed_layer's_highest_heavy_atom_Å": 0.5, "bader_charge_of_the_bound_molecule_e": -0.01, "binding_energy_eV": {"r²SCAN+rVV10": -0.66, "rev-vdW-DF2": -0.52, "optB88-vdW": -0.85, "HSE06-D3(BJ)": -0.64, "ωB97M-V": -0.72, "spread": "0.33 eV (50%)"}, "vibrations": "estimated", "desorption": {"log10_prefactor_per_second_at_250_C": 17.6, "log10_rate_constant_per_second": {"r²SCAN+rVV10": [11.0, 12.3, "at once"], "rev-vdW-DF2": [12.6, "at once", "at once"], "optB88-vdW": [8.8, 10.5, 11.6], "HSE06-D3(BJ)": [12.4, "at once"], "ωB97M-V": [10.4, 11.8, 12.7]}}}, "fastest_reaction_by_r²SCAN+rVV10_at_250_C": {"equation": "O–H* + Ru(tmm)(CO)₃ → O–Ru(CO)₃(tmm·H)*", "doubts": ["Some of these results are doubtful; see the notes after them."], "sort": "addition of the face's O–H to its tmm ligand and its Ru", "lengths_at_its_top_Å": {"O–H, parting": 1.6, "H–C, forming": 1.22, "Ru–O, forming": 3.1}, "vibrations": "estimated", "log10_prefactor_per_second_at_250_C": 12.5, "notes_on_the_results": {"doubts": ["By r²SCAN+rVV10 at 250 °C its product mostly falls back, so its rate rests on the assumed further step, and would be higher if that is quicker."]}}, "other_reactions": [{"equation": "Ru(tmm)(CO)₃ → Ru(tmm)(CO)₂* + CO", "r²SCAN+rVV10": {"reaction_energy_with_the_by_product_in_the_gas_eV": 1.1}}]}}, "comparison": {"about": "These are calculated steps on ideal slabs, and no forecast of whether or where a film grows, even where the methods agree. A rule that we built on such steps called 22 of 50 published cases of selective deposition rightly (44%), where always saying “no selectivity” gets 25. What follows comes from the same states as the rates above. The precursor's uptake is how often an empty site gains it for at least a second. Where the bound molecule stays that long, every collision is assumed to count, less any that a calculated saddle before that state turns back. Otherwise it's the collisions times the chance of its likeliest reaction that leaves its central atom there. It has a range where a product can fall back or carry that atom off, or where the whole molecule, if it ignored its neighbours, would fill most sites but leaves within a second, as the further step that uses that state up takes a second or no time. Where r²SCAN+rVV10 has a by-product leave within that second, its calculated exit is the further step, and gives no range. By our own criterion the inhibitor stays where a lone molecule takes the layer's form within 100 s at 100 Pa, and then can't return to the gas within a second. A form that loses an H to a metal, or an acidic one to a bare metallic nitride's N or a metal's adsorbed O (whose hop to the metal is assumed), stays instead unless it's over 0.2 eV uphill in free energy, with that H adsorbed or gone as H₂ at 0.1 Pa, and always where we lack the H's energy. The layer is then taken to be complete, unless heat removes one of its molecules, or takes one over the top of a scission on a metal (other than a β hydrogen's), within a second, which may only thin it, and the precursor then has no rate. Nor has it where a form that wouldn't last crosses such a top, or loses one of two fragments other than H, sooner than it returns to the gas. Otherwise, where no form stays the surface is taken to be clean, though a few molecules may still break there, and where only another form does, whose layer wasn't calculated, the precursor has no rate. A layer is full by our own cut-off on what a further molecule gains, and a missing molecule's site is as it was before the inhibitor came. Further bonds, cross-links and reactions of a molecule's leftover ligands are left out, and only a few sorts of loss were searched. A form that has given off a by-product is assumed not to return, though on a hydroxylated oxide it might, by taking a neighbouring OH's proton.", "the_inhibitor's_fate": {"hydroxylated Si": {"note": "These leave out its decomposition, which has no calculated rate.", "r²SCAN+rVV10": ["stays", "stays", "stays"], "rev-vdW-DF2": ["stays", "stays", "stays"], "optB88-vdW": ["stays", "stays", "stays"], "HSE06-D3(BJ)": ["stays", "stays", "stays"], "ωB97M-V": ["stays", "stays", "stays"]}, "SiO₂": {"r²SCAN+rVV10": ["stays", "stays", "is thinned by heat"], "rev-vdW-DF2": ["stays", "stays", "is thinned by heat"], "optB88-vdW": ["stays", "stays", "is thinned by heat"], "HSE06-D3(BJ)": ["stays", "stays", "is thinned by heat"], "ωB97M-V": ["stays", "stays", "is thinned by heat"]}}, "log10_of_the_precursor's_uptake_on_hydroxylated Si_over_that_on_SiO₂": {"without the inhibitor": {"r²SCAN+rVV10": [-3.7, -2.3, "-4.0 to 0.3"], "rev-vdW-DF2": [-2.9, "-3.0 to -1.3", "-4.4 to 1.7"], "optB88-vdW": [-4.5, "-4.0 to -2.3", "-5.1 to 0.5"], "HSE06-D3(BJ)": [-4.5, "-3.8 to -2.3", "-4.8 to 0.4"], "ωB97M-V": [-6.7, -5.0, "-4.5 to -2.4"], "spread": [3.8, 3.7, 4.1]}}, "at_250_C": {"the inhibitor": "By r²SCAN+rVV10, on hydroxylated Si the inhibitor stays, and on SiO₂ it stays. On hydroxylated Si no rate is given for the layer's loss by heat or H₂. On SiO₂ the inhibitor's own barrier is rough, as its top is no saddle. On SiO₂ heat removes a better-held molecule of the layer in very roughly 10^1 s (C₃H₉OSi* + H* → C₃H₁₀OSi, +2.2 eV), but that uses up the acidic H, and so only thins it. What that leaves can differ from the calculated gap. On SiO₂ one more molecule would still lower the free energy, by about 0.5 eV. On SiO₂ our full layer is denser than most measured trimethylsilyl layers on silica, so a real one may block far less.", "without the inhibitor": "By r²SCAN+rVV10, on hydroxylated Si the precursor is taken up by reacting (O–H* + Ru(tmm)(CO)₃ → O–Ru(CO)₃(tmm·H)*), at about 10^-6 s⁻¹. On SiO₂ the precursor is taken up by reacting (O–H* + Ru(tmm)(CO)₃ → O–Ru(CO)₃(tmm·H)*), at about 10^-4 s⁻¹. Its calculated uptake is at least tenfold faster on SiO₂ by all 5 methods."}}}